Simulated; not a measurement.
{"formula": "SmZrF7", "space_group": "P2_1/c", "property": "refractive index and optical absorption", "method": {"name": "r²SCAN by independent particles, moved to HSE06's gap, without excitons, local fields, phonons or spin–orbit coupling", "program": "our DFT code", "known_error": "We have no test with 4f electrons held in the core, and in our tests on 54 other crystals with direct gaps over 1.2 eV, it missed the refractive index measured below the gap by 3% on average."}, "notes": ["The 4f electrons of Sm are held in the core, so every transition from or to them is missing, and the real crystal can absorb light below these onsets.", "The onsets rest on HSE06's gap, which is too narrow in such halides, and leave out excitons, which lower a real edge and so take back part of that error. In our tests on five, that gap lay from 1.5 eV under the measured edge of absorption to 0.3 above it.", "Coordinates of k are in the reciprocal axes of the conventional cell.", "The remaining notes are on the crystal's structure and ground state.", "Sm is calculated as trivalent, with its 4f electrons held in the core, so their moment and levels are left out. Its PAW file is pslibrary's, regenerated with an added f projector that was set by agreement with VASP.", "Sm's empty 4f level may really lie below the conduction band, and narrow the gap.", "The gap in r²SCAN is usually too narrow, unless a real 4f level lies inside it."], "values": {"refractive_index_at_long_wavelengths": 1.48, "electronic_permittivity": 2.2, "refractive_index_at_589_nm": 1.49, "refractive_index_at_589_nm_by_polarisation": {"at 5° from c": 1.49, "along b": 1.49, "nearly perpendicular to the bc plane": 1.5}, "birefringence_at_long_wavelengths": 0.011, "birefringence_at_589_nm": 0.011, "abbe_number": 82, "onset_of_direct_absorption_at_1_per_μm_eV": 8.74, "onset_above_band_gap_eV": 0.11, "onset_of_direct_absorption_at_10_per_μm_eV": 8.91, "direct_absorption_at_589_nm_per_μm": 0, "efficiency_of_an_ideal_solar_cell_0.5_μm_thick_by_direct_absorption_percent": 0.0}, "structure": {"cell": {"a": 9.145, "b": 5.727, "c": 12.311, "beta": 117.97}, "sites": [["Sm", "4e", 0.1862, 0.2423, 0.2663], ["Zr", "4e", 0.2731, 0.7451, 0.0441], ["F", "4e", 0.0253, 0.7391, 0.9428], ["F", "4e", 0.0339, 0.587, 0.733], ["F", "4e", 0.2554, 0.5418, 0.172], ["F", "4e", 0.2689, 0.02, 0.1444], ["F", "4e", 0.28, 0.0474, 0.4541], ["F", "4e", 0.2861, 0.5414, 0.4194], ["F", "4e", 0.4785, 0.2318, 0.3612]], "relaxed_in": "r²SCAN", "starting_structure": "a calculated one from the Materials Project"}, "ground_state": {"method": "r²SCAN", "program": "our DFT code", "energy_above_hull_meV_per_atom": 21, "magnetic_order_without_4f_moments": "none"}, "notes_on_the_results": {"notes": ["Every transition is moved up by 1.53 eV, which makes the least direct gap 8.63 eV, as in HSE06. That is also its band gap.", "The transition across r²SCAN's least direct gap, at the zone-boundary point k = (0.5, 0, 0), is forbidden or nearly so: its Kane energy 2|p|²/m is under 0.01 eV. The first transition at that point whose mean Kane energy is 1 eV or more lies 0.89 eV higher.", "Some polarisation reaches 1 per μm at 8.71 eV, and at 8.84 eV all of them do, a spread of 0.13 eV. The first polarisation lies nearly perpendicular to the ab plane and the last at 19° from a, 80° apart.", "Up to 16 eV, the mean ε₂, smoothed by 0.1 eV, has peaks of 3.6 at 9.9 eV and 3.9 at 13.3 eV."]}, "run_times": {"this_property": ["Our DFT code, HSE06 single point with band energies (36 atoms, 12 k-points, bands at 6 k-points): 5.7 min on 16 vCPUs (AMD EPYC).", "Our DFT code, r²SCAN single point with independent-particle optics (36 atoms, 36 k-points, 18-point k-mesh for the optics, 318 bands, k·p interpolation between the k-points): 48 s on 16 vCPUs (AMD EPYC).", "Our DFT code, r²SCAN single point with independent-particle optics (36 atoms, 36 k-points, 1 k-point for the optics, 126 empty bands): 26 s on 16 vCPUs (AMD EPYC).", "Together these used 1.9 vCPU-hours."]}}